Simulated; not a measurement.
{"formula": "NiV2O6", "space_group": "P-31m", "property": "lattice thermal conductivity", "of": {"temperature_K": 300}, "method": {"name": "harmonic phonons by finite displacements in r²SCAN+U", "program": "Our DFT code for the forces and phonopy 4.13 for the interpolation, with our own scripts for the force constants and sums", "known_error": "In our tests of r²SCAN, 11 of 136 crystals with a measured structure had an imaginary mode, and in 7 crystals whose lowest mode was at 20i to 73i cm⁻¹, VASP's lay within 9 cm⁻¹ of it."}, "notes": ["The remaining notes are on the crystal's structure and ground state.", "In our tests on oxides of divalent Mn or Ni, the gap in r²SCAN with a U was mostly too narrow, by up to 1.8 eV.", "r²SCAN+U can choose the wrong magnetic order, or give one to a crystal that really has none."], "caution": "The crystal's structure or ground state is in some doubt; see the notes after the results.", "structure": {"cell": {"a": 4.826, "c": 4.372}, "sites": [["Ni", "1a", 0, 0, 0], ["V", "2d", "1/3", "2/3", 0.5], ["O", "6k", 0.3536, 0, 0.2678]], "relaxed_in": "r²SCAN+U (U = 2.4 eV on Ni and 1 eV on V)", "starting_structure": "a calculated one from the Open Quantum Materials Database"}, "values": {"conductivity_W_per_m_K": null}, "ground_state": {"method": "r²SCAN+U", "program": "our DFT code", "energy_above_hull_meV_per_atom": 90, "magnetic_order": "antiferromagnetic"}, "notes_on_the_results": {"notes": ["No conductivity was calculated, since the Boltzmann equation needs every phonon to be real.", "There are imaginary modes at 4 of the 4 wavevectors that were calculated. The lowest calculated mode is 305i cm⁻¹ at Γ. It has 95% of its kinetic energy on V, and moves the atoms mostly along c. V moves furthest. So the crystal, as calculated, would distort at 0 K.", "The remaining notes are on the crystal's structure and ground state.", "Another structure of this formula, a measured one (COD 2002496) in space group P-1, lies 90 meV per atom below the crystal."]}, "run_times": {"this_property": ["Our DFT code, r²SCAN+U single point, 29 runs (spin-polarised): from 20 s (18 atoms, 144 k-points) to 2.4 min (36 atoms, 72 k-points) on 16 vCPUs, summing to 37 min.", "Our DFT code, PBEsol+U single point, 2 runs (18 atoms, spin-polarised): 7 s (75 k-points) and 13 s (320 k-points) on 4 vCPUs (Intel Xeon).", "Our DFT code, PBEsol+U relaxation (18 atoms, 75 k-points, spin-polarised, 5 steps): 10 s on 4 vCPUs (Intel Xeon).", "Our DFT code, PBEsol+U single point with band energies, 2 runs (18 atoms, 320 k-points, spin-polarised): 14 s (bands at 70 k-points) and 14 s (bands at 41 k-points) on 16 vCPUs (Intel Xeon).", "Our DFT code, PBEsol+U DFPT permittivity and Born charges with their ground state (18 atoms, 108 k-points, further k-points of its own for the field's response, spin-polarised): 70 s on 16 vCPUs (Intel Xeon).", "phonopy, phonon spectrum and thermal properties from given force constants (9 atoms): 3 s on 4 vCPUs (Intel Xeon).", "phonopy, phonon density of states from given force constants (9 atoms): 2 s on 4 vCPUs (Intel Xeon).", "Together these used 10 vCPU-hours."]}}